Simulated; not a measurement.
{"formula": "CdPu4O12", "space_group": "C2/m", "property": "Bader charges", "method": {"name": "r²SCAN+U (U = 1 eV on Pu), with Bader's analysis of the density", "program": "our DFT code", "known_error": "In our tests on over 100 crystals, our DFT code's and VASP's mean charges of an element differed by 0.01 e in the median, and by about 0.3 e at most, in perchlorates, where our DFT code's match a calculation with all the electrons."}, "notes": ["Sites are numbered by element in the order of the structure's list, and are given only where an element's atoms differ by 0.05 e or more.", "A Bader charge is not an oxidation state: in a salt it's usually smaller, and in an alloy it also counts how the atoms share the space.", "Our own script averages the atoms' charges, and gives any maximum of the density on a bond between two like atoms of a non-metal or metalloid to those atoms.", "The values leave out spin–orbit coupling.", "The remaining notes are on the crystal's structure and ground state.", "r²SCAN+U can choose the wrong magnetic order, or give one to a crystal that really has none.", "With a U, an order of the f orbitals can distort a crystal far more than it really does."], "caution": "The crystal's structure or ground state is in some doubt; see the notes after the results.", "structure": {"cell": {"a": 11.417, "b": 8.254, "c": 8.174, "beta": 133.85}, "sites": [["Cd", "2a", 0, 0, 0], ["Pu", "4e", 0.25, 0.25, 0], ["Pu", "4f", 0.25, 0.25, 0.5], ["O", "4i", 0.1795, 0, 0.9818], ["O", "4i", 0.1927, 0, 0.3927], ["O", "8j", 0.0368, 0.2925, 0.3322], ["O", "8j", 0.2062, 0.292, 0.183]], "relaxed_in": "r²SCAN+U (U = 1 eV on Pu)", "starting_structure": "a calculated one from the Alexandria database"}, "values": {"mean_charges_e": {"Cd": 1.31, "Pu": 2.69, "O": -1.0}, "charges_of_unlike_sites_e": {"Pu1": 2.61, "Pu2": 2.76, "O1": -1.16, "O2": -1.07, "O3": -0.9, "O4": -1.0}, "mean_basin_volumes_Å3": {"Cd": 15.1, "Pu": 15.3, "O": 16.0}}, "ground_state": {"method": "r²SCAN+U", "program": "our DFT code", "energy_above_hull_meV_per_atom": 167, "magnetic_order": "ferromagnetic"}, "notes_on_the_results": {"notes": ["The basins leave out 3% of the cell, where the density is under 0.001 electrons per bohr³.", "The remaining notes are on the crystal's structure and ground state.", "The crystal's relaxation began in space group Immm with 17 atoms in the primitive cell, and didn't keep that symmetry.", "The ground state's moments on plutonium are the spins alone, without the orbital moments that spin–orbit coupling brings. The real moments on plutonium, and their order, may be quite different, or they may vanish."]}, "run_times": {"this_property": ["Our DFT code, r²SCAN+U single point with Bader charges (17 atoms, 192 k-points, spin-polarised): 2.6 min on 16 vCPUs (Intel Xeon)."]}}